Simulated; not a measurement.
{"formula": "Cr8P5", "space_group": "Amm2", "property": "surface energy and work function", "of": {"face": "(0 1 0)", "terminations": ["P, with Cr at 0.39 Å beneath it as cut", "Cr, with Cr at 0.49 Å and P at 0.67 Å beneath it as cut"]}, "method": {"name": "r²SCAN on a slab", "program": "dft", "known_error": "In our r²SCAN tests on four faces of Fe and Ni, work functions were 0.25 to 1.0 eV too low, and Fe's mean surface energy matched measurement; other magnets' are untested."}, "notes": ["The slab was started in the crystal's magnetic order, and no other was tried at the face.", "The surface stress is rough: in our test on one face of a metal, it went from 0.8 to 1.9 N/m with the mesh and the thickness.", "The moments are sizes, for each element's outermost atoms, however deep those lie. Each is within a sphere whose radius is about 0.4 of its atom's shortest bond, so a change in that bond at the face changes the value by that alone.", "The cut breaks 23.4 Cr–P (2.36 to 2.66 Å) and 18.7 Cr–Cr (2.79 to 2.94 Å) bonds per nm², for the two new faces together.", "The slab's two sides differ, so its energy and stress are their means, and any pair of numbers is in the order of the terminations.", "The slab is bare and stoichiometric. A learned potential (PET-OMat) chose its cut and starting positions, from which r²SCAN relaxed it, with its middle held. A reconstruction may have been missed, and no other thickness was tried.", "The remaining notes are on the crystal's structure and ground state.", "r²SCAN puts the magnetic metals Cr, Fe and Co too low in energy beside many of their compounds, so one that has been made can seem unstable, most of all where that element is among its competing phases.", "r²SCAN can give a metal moments that are too large, or that the real one lacks, and can choose the wrong order.", "r²SCAN's large moments on Cr made several metals' volumes over 5% too large in our tests."], "structure": {"cell": {"a": 3.422, "b": 16.615, "c": 6.235}, "sites": [["Cr", "2a", 0, 0, 0], ["Cr", "2b", 0.5, 0, 0.3718], ["Cr", "4d", 0, 0.1071, 0.6518], ["Cr", "4d", 0, 0.2343, 0.3594], ["Cr", "4e", 0.5, 0.1365, 1.0043], ["P", "2b", 0.5, 0, 0.7487], ["P", "4d", 0, 0.0963, 0.2712], ["P", "4e", 0.5, 0.2109, 0.6351]], "relaxed_in": "r²SCAN", "starting_structure": "a guess, made by putting other elements into another crystal's structure, and relaxing or resizing it with learned potentials", "slab": {"atoms": 26, "thickness_A": 16.6, "surface_cell": {"a": 3.42, "b": 6.24, "gamma": 90.0}}}, "values": {"mean_surface_energy_J_per_m2": 1.24, "work_function_eV": [4.51, 4.35], "mean_tensile_surface_stress_averaged_over_directions_N_per_m": -0.3, "outer_atoms_move_out_from_slab_middle_A": [{"P": -0.1}, {"Cr": -0.36}], "moment_within_spheres_of_topmost_atoms_μB": [{"Cr": 3.08}, {"Cr": 3.08}], "their_moment_within_spheres_in_the_crystal_μB": [{"Cr": 2.51}, {"Cr": 3.11}]}, "ground_state": {"method": "r²SCAN", "program": "dft", "energy_above_hull_meV_per_atom": 20, "magnetic_order": "antiferromagnetic"}, "run_times": {"this_property": ["The learned potential PET-OMat, first guess at the structure, which DFT may not use (26 atoms): 12 s on 4 vCPUs (AMD EPYC).", "The learned potential PET-OMat, screening and relaxations of candidate slabs, 5 runs: from 50 s (at most 96 atoms, 1 face) to 3.7 min (at most 132 atoms, 7 faces) on 16 vCPUs, summing to 10 min.", "r²SCAN relaxation in a fixed cell, 4 runs (spin-polarised, cell with vacuum): from 62 s (26 atoms, 66 k-points, 7 steps) to 15 min (78 atoms, 22 k-points, 8 steps) on 16 vCPUs, summing to 34 min.", "r²SCAN single point, 7 runs (spin-polarised): from 58 s (26 atoms, 144 k-points, cell with vacuum) to 8.8 min (78 atoms, 48 k-points, cell with vacuum) on 16 vCPUs, summing to 21 min.", "Together these used 18 vCPU-hours.", "These runs were for 4 cuts of its faces together."]}}